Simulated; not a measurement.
{"formula": "SrCaPb2Br8", "space_group": "P2/m", "property": "effective masses", "method": {"name": "r²SCAN+rVV10 without spin–orbit coupling or phonons, as the bare bands' conductivity masses, averaged over each edge's carriers at 300 K", "program": "The DFT code and BoltzTraP2 26.3.1", "known_error": "Without spin–orbit coupling, masses in compounds of Tl, Pb, Bi, Po or At can be far off, and in our tests on two lead chalcogenides were about four times the measured ones or more."}, "notes": ["A carrier's mass is the harmonic mean over directions.", "The distance to the next band is the least at one k-point, among the states within 0.1 eV of the edge.", "Spin–orbit coupling on its heavy atoms can change the masses markedly.", "Coordinates of k are in the reciprocal axes of the conventional cell.", "The remaining notes are on the crystal's structure and ground state.", "Without spin–orbit coupling, the gap in r²SCAN+rVV10 of a halide of Tl or Pb is typically about 10% too narrow.", "With spin–orbit coupling a gap in r²SCAN+rVV10 is usually too narrow, so it needn't be nearer the real one than the gap without."], "structure": {"cell": {"a": 6.722, "b": 8.948, "c": 7.049, "beta": 90.24}, "sites": [["Sr", "1a", 0, 0, 0], ["Ca", "1b", 0, 0.5, 0], ["Pb", "2l", 0.5, 0.2554, 0.5], ["Br", "2m", 0.2486, 0, 0.6431], ["Br", "2n", 0.2382, 0.5, 0.6572], ["Br", "4o", 0.247, 0.2611, 0.1444]], "relaxed_in": "r²SCAN+rVV10", "starting_structure": "a calculated one from the Alexandria database"}, "values": {"electron_mass_mₑ": 0.64, "electron_masses_by_direction_mₑ": {"along b": 0.3, "at 9° from c": 0.85, "at 9° from the normal to the bc plane": 7.3}, "electron_density_of_states_mass_mₑ": 1.3, "effective_density_of_conduction_states_at_300_K_per_cm3": 3.8e+19, "conduction_bottom_at": "zone-boundary point k = (0.5, 0, 0)", "distance_to_the_next_conduction_band_eV": 0.43, "hole_mass_mₑ": 1.4, "hole_masses_by_direction_mₑ": {"at 13° from the normal to the ab plane": 0.73, "at 13° from a": 1.8, "along b": 5.7}, "hole_density_of_states_mass_mₑ": 2.4, "effective_density_of_valence_states_at_300_K_per_cm3": 9.6e+19, "valence_top_at": "zone-boundary point k = (0.5, 0, 0)", "distance_to_the_next_valence_band_eV": 0.0}, "ground_state": {"method": "r²SCAN+rVV10", "program": "dft", "energy_above_hull_meV_per_atom": 43, "magnetic_order": "none"}, "run_times": {"this_property": ["r²SCAN+rVV10 single point with band energies, 6 runs (12 atoms, 24 k-points): from 4 s (bands at 40 k-points) to 40 s (bands at 320 k-points) on 16 vCPUs, summing to 99 s.", "r²SCAN+rVV10 single point with band energies (12 atoms, 24 k-points, bands at 1 k-point): 14 s on 4 vCPUs (Intel Xeon).", "BoltzTraP2, band interpolation and Boltzmann transport (12 atoms, 3 bands, 789 irreducible k-points): 17 s on 4 vCPUs (AMD EPYC).", "Together these used 28 vCPU-minutes."]}}